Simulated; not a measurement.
{"material": "A free film of monoclinic (P2₁/c) HfO2 with (-111) faces, 6 layers of cations thick, at its crystal's own lattice, bare, doped with 1 × (2 Gd for Hf and 1 O vacancy) in the cell", "series": ["A free film of monoclinic (P2₁/c) HfO2 with (-111) faces, 6 layers of cations thick, at its crystal's own lattice, bare, doped with 1 × (a dopant's neutral group) in the cell. What changes is the dopant.", "A free film of a compound in the phase monoclinic (P2₁/c) with (-111) faces, 6 layers of cations thick, at its crystal's own lattice, bare, doped with 1 × (2 Gd for the host's cation and 1 O vacancy) in the cell. What changes is the compound.", "A free film of monoclinic (P2₁/c) HfO2 with (-111) faces, 6 layers of cations thick, at its crystal's own lattice, with both faces ended alike, doped with 1 × (2 Gd for Hf and 1 O vacancy) in the cell. What changes is the ending.", "A free film of HfO2, 6 layers of cations thick, with 4 in each, at its crystal's own lattice, doped with 1 × (2 Gd for Hf and 1 O vacancy) in the cell. What changes is the phase and its face."], "method": "Plane-wave PAW DFT in VASP 6.6.1, with static nuclei and a 600 eV cutoff, on a neutral periodic film of Hf22Gd2O47 with 14 Å of vacuum and a dipole correction. It was cut from the crystal's r²SCAN+rVV10 structure (indexed on a cell of 5.087, 5.183 and 5.249 Å at 90.0°, 99.3° and 90.0°), with a face of 6.693 × 7.262 Å at 63.7°. The 4f shell of Gd is held in the core. Energies are on a 1×2 k-mesh that is shifted off Γ. Levels are on a 2×2 one with Γ, which can miss a band's edge, and so are HSE06's energies, as differences from r²SCAN+rVV10's. One-shot HSE06 is HSE06's energy and levels on r²SCAN+rVV10's orbitals, without self-consistency. There is no vibrational energy, substrate or electrode. The cell has 24 cation sites, 4 in each layer, so the dopants aren't dilute. At each depth the learned potential PET-MAD, with an electrostatic term of ours, searched their sites and surroundings, from the undoped film's r²SCAN+rVV10 structure. The dopants stay in the named layers of cations, or for an anion beside them, and anything that only balances their charge may lie about a layer further. The middle is only 2 layers under a face's, so it isn't the bulk. It is both central layers, which dopants may share, so the sign of the vacuum's step there can depend on which the search took. r²SCAN+rVV10 relaxed the lowest few, with every atom free and steps from PET-MAD, and the other functionals' values are single points on the lowest that keeps the phase, or failing that the lowest. For the solution energy the undoped film takes up 2 cations of bixbyite Gd2O3 and gives off 2 cations of monoclinic HfO2. By our own mark, a doped film keeps its phase if the bonds of the half of its cations that lie furthest from the dopants are, as vectors, within 0.16 Å of the undoped film's on average.", "known_errors": ["r²SCAN+rVV10's segregation energies, against 4 estimated from annealed surfaces (Y in ZrO2 and Al2O3, Ca in MgO and Mg in Al2O3): 143% off on average (our mark is 50%), and 3 are too large in size; 4 of 4 have the right sign. This missed our marks. Their trends across dopants, and the solution energies, are unchecked.", "The crystals' ionisation energies in HSE06, one-shot or self-consistent, against 9 from photoemission on oxides and GaN: 7% off on average (our mark is 10%), and 3 are too large in size; the changes between them are 71% off (mark 50%), and 24 of 27 go the right way. This missed our marks.", "A search with twice the effort, from another seed, found a lower form, by over 0.05 eV a cell, in 3 of 35 of the dopants' depths that keep their phase. The largest gain was 1.05 eV a cell, or 70% of their mean solution energy.", "In PBEsol, Quantum ESPRESSO's energies for each area differ from VASP's by 1.1% on average, in 82 of our bare films.", "On average over the 348 of our bare HfO2 films that had both, one-shot HSE06 differs from self-consistent HSE06 by 0.3% in the energy for each area, +0.05 eV (+0.6%) in the ionisation energy and +0.13 eV (+2.5%) in the gap.", "Another code, our DFT code, with its own PAW files, puts the polar, antipolar and tetragonal crystals' r²SCAN+rVV10 energies over the monoclinic's within 2.1 meV per cation of VASP's, and within 3.5%.", "A dopant's own empty level may be further off. One-shot gaps are wider than self-consistent ones by 10% in TiO2, 32% in CeO2, and within 5% of them in our other compounds that had both.", "A doped film often has several nearly tied forms, and which is lowest can change the vacuum's step by 1 eV, or as much as its whole size."], "doubts": ["Some of these results are doubtful; see the notes after them."], "thickness_at_the_crystal's_density_nm": 1.88, "segregation_energy_eV_per_Gd": {"about": "The film's energy with the dopants there, over that with them in its middle.", "in the top layer": {"r²SCAN+rVV10": -1.284, "r²SCAN": -1.256, "PBEsol": -1.181, "LDA": -1.215, "one-shot HSE06": -1.22, "methods_agree_on_the_sign": "yes"}, "in the second layer": {"r²SCAN+rVV10": -0.534, "r²SCAN": -0.485, "PBEsol": -0.49, "LDA": -0.59, "one-shot HSE06": -0.479, "methods_agree_on_the_sign": "yes"}}, "about_the_edges": "Against the vacuum beside each face. The film's own edges are its last filled and first empty levels, wherever in the film they lie.", "the_undoped_film's_own_edges_eV": {"r²SCAN+rVV10": {"top": {"ionisation_energy": 6.85, "electron_affinity": 2.66}, "bottom": {"ionisation_energy": 6.85, "electron_affinity": 2.66}, "gap": 4.19}, "one-shot HSE06": {"top": {"ionisation_energy": 7.6, "electron_affinity": 2.2}, "bottom": {"ionisation_energy": 7.6, "electron_affinity": 2.19}, "gap": 5.4}}, "about_the_sites": "Coordinations are Hoppe's effective ones, with their weighted bond lengths, and charges are Bader's. A vacancy's place is the undoped film's O site that is left over when the others are paired with the doped film's anions. Those often move so that two or more sites share the vacancy, and another of them, a few Å away, could then as well have been given.", "with_the_dopants": {"in the top layer": {"search": "PET-MAD relaxed 802 starts, of which 0 left the phase, and r²SCAN+rVV10 relaxed 1. Of PET-MAD's starts, 6 came from the forms that like dopants or hosts take.", "r²SCAN+rVV10_change_in_the_bonds_far_from_them_A": 0.01, "that_change_in_each_layer_from_the_top_A": [0.47, 0.08, 0.02, 0.01, 0.01, 0.01], "solution_energy_eV_per_Gd": {"r²SCAN+rVV10": -0.468, "r²SCAN": -0.424, "PBEsol": -0.411, "LDA": -0.5, "one-shot HSE06": -0.424, "methods_agree_on_the_sign": "yes"}, "change_from_the_undoped_film_in_the_top's_vacuum_over_the_bottom's_eV": {"r²SCAN+rVV10": -1.18, "r²SCAN": -1.18, "PBEsol": -1.14, "LDA": -1.14}, "the_film's_own_edges_eV": {"r²SCAN+rVV10": {"top": {"ionisation_energy": 5.66, "electron_affinity": 1.7}, "bottom": {"ionisation_energy": 6.84, "electron_affinity": 2.88}, "gap": 3.96}, "one-shot HSE06": {"top": {"ionisation_energy": 6.42, "electron_affinity": 1.43}, "bottom": {"ionisation_energy": 7.59, "electron_affinity": 2.61}, "gap": 4.98}}, "r²SCAN+rVV10_sites": [{"what": "Gd", "depth_under_the_top_layer_A": -0.27, "coordination": 5.9, "bond_A": 2.304, "bader_charge_e": 2.12}, {"what": "Gd", "depth_under_the_top_layer_A": -0.43, "distances_to_those_before_A": [3.51], "coordination": 5.0, "bond_A": 2.239, "bader_charge_e": 2.1}, {"what": "O vacancy", "depth_under_the_top_layer_A": -1.19, "distances_to_those_before_A": [3.75, 2.09]}]}, "in the second layer": {"search": "PET-MAD relaxed 808 starts, of which 0 left the phase, and r²SCAN+rVV10 relaxed 5. Of PET-MAD's starts, 12 came from the forms that like dopants or hosts take. The others ended +0.07, +0.39, +0.54 and +0.59 eV from this one.", "r²SCAN+rVV10_change_in_the_bonds_far_from_them_A": 0.07, "that_change_in_each_layer_from_the_top_A": [0.8, 0.51, 0.23, 0.11, 0.06, 0.04], "solution_energy_eV_per_Gd": {"r²SCAN+rVV10": 0.282, "r²SCAN": 0.347, "PBEsol": 0.28, "LDA": 0.125, "one-shot HSE06": 0.317, "methods_agree_on_the_sign": "yes"}, "change_from_the_undoped_film_in_the_top's_vacuum_over_the_bottom's_eV": {"r²SCAN+rVV10": -0.32, "r²SCAN": -0.33, "PBEsol": -0.32, "LDA": -0.32}, "the_film's_own_edges_eV": {"r²SCAN+rVV10": {"top": {"ionisation_energy": 6.51, "electron_affinity": 2.21}, "bottom": {"ionisation_energy": 6.84, "electron_affinity": 2.54}, "gap": 4.3}, "one-shot HSE06": {"top": {"ionisation_energy": 7.27, "electron_affinity": 1.76}, "bottom": {"ionisation_energy": 7.59, "electron_affinity": 2.09}, "gap": 5.5}}, "r²SCAN+rVV10_sites": [{"what": "Gd", "depth_under_the_top_layer_A": 2.91, "coordination": 7.2, "bond_A": 2.316, "bader_charge_e": 2.11}, {"what": "Gd", "depth_under_the_top_layer_A": 2.98, "distances_to_those_before_A": [3.63], "coordination": 7.0, "bond_A": 2.299, "bader_charge_e": 2.12}, {"what": "O vacancy", "depth_under_the_top_layer_A": -0.45, "distances_to_those_before_A": [4.97, 4.56]}]}, "in the middle": {"search": "PET-MAD relaxed 805 starts, of which 10 left the phase, and r²SCAN+rVV10 relaxed 3. Of PET-MAD's starts, 9 came from the forms that like dopants or hosts take. The others ended +0.05 and +0.27 eV from this one.", "r²SCAN+rVV10_change_in_the_bonds_far_from_them_A": 0.06, "that_change_in_each_layer_from_the_top_A": [0.0, 0.01, 0.06, 0.5, 0.25, 0.16], "solution_energy_eV_per_Gd": {"r²SCAN+rVV10": 0.816, "r²SCAN": 0.832, "PBEsol": 0.77, "LDA": 0.714, "one-shot HSE06": 0.796, "methods_agree_on_the_sign": "yes"}, "change_from_the_undoped_film_in_the_top's_vacuum_over_the_bottom's_eV": {"r²SCAN+rVV10": 0.57, "r²SCAN": 0.57, "PBEsol": 0.51, "LDA": 0.51}, "the_film's_own_edges_eV": {"r²SCAN+rVV10": {"top": {"ionisation_energy": 6.86, "electron_affinity": 3.36}, "bottom": {"ionisation_energy": 6.28, "electron_affinity": 2.79}, "gap": 3.5}, "one-shot HSE06": {"top": {"ionisation_energy": 7.61, "electron_affinity": 2.97}, "bottom": {"ionisation_energy": 7.04, "electron_affinity": 2.4}, "gap": 4.64}}, "r²SCAN+rVV10_sites": [{"what": "Gd", "depth_under_the_top_layer_A": 9.39, "coordination": 6.1, "bond_A": 2.267, "bader_charge_e": 2.11}, {"what": "Gd", "depth_under_the_top_layer_A": 9.23, "distances_to_those_before_A": [3.58], "coordination": 6.8, "bond_A": 2.305, "bader_charge_e": 2.11}, {"what": "O vacancy", "depth_under_the_top_layer_A": 9.69, "distances_to_those_before_A": [1.88, 3.65]}]}}, "r²SCAN+rVV10_structure_with_the_dopants_in_the_top_layer": {"cell_A": [[6.693, 0.0, 0.0], [3.221, 6.509, 0.0], [0.0, 0.0, 31.9]], "fractional_positions": {"O": "0.3466 0.4839 0.7810; 0.8317 0.9614 0.7791; 0.1069 0.1578 0.7716; 0.8189 0.5529 0.7619; 0.4864 0.1588 0.7277; 0.0515 0.6896 0.7189; 0.4431 0.7902 0.7148; 0.7964 0.2269 0.6920; 0.1467 0.3473 0.6798; 0.7156 0.8712 0.6697; 0.3943 0.5159 0.6572; 0.1209 0.8923 0.6463; 0.7995 0.5395 0.6309; 0.3569 0.0662 0.6255; 0.7189 0.1845 0.6131; 0.1008 0.5885 0.5909; 0.4563 0.7135 0.5806; 0.0155 0.2381 0.5738; 0.6986 0.8852 0.5605; 0.4218 0.2605 0.5463; 0.1040 0.9073 0.5327; 0.6630 0.4324 0.5259; 0.0184 0.5573 0.5141; 0.4051 0.9558 0.4939; 0.7611 0.0805 0.4819; 0.3204 0.6055 0.4750; 0.0023 0.2527 0.4617; 0.7253 0.6271 0.4474; 0.4082 0.2746 0.4344; 0.9668 0.7995 0.4276; 0.3237 0.9244 0.4160; 0.7056 0.3265 0.3948; 0.0674 0.4463 0.3835; 0.6231 0.9748 0.3768; 0.3087 0.6187 0.3636; 0.0299 0.9972 0.3496; 0.7161 0.6435 0.3358; 0.2706 0.1694 0.3286; 0.6293 0.2810 0.3167; 0.0186 0.6925 0.2971; 0.3711 0.8220 0.2864; 0.9253 0.3478 0.2797; 0.6014 0.9916 0.2556; 0.3340 0.3545 0.2476; 0.0342 0.0203 0.2363; 0.5677 0.5340 0.2328; 0.9469 0.6642 0.2190", "Gd": "0.1976 0.8231 0.7651; 0.7147 0.2920 0.7602", "Hf": "0.1655 0.3780 0.7466; 0.7174 0.8342 0.7353; 0.5164 0.2075 0.6630; 0.0424 0.6511 0.6525; 0.4723 0.7573 0.6501; 0.9933 0.2045 0.6416; 0.8173 0.5735 0.5638; 0.3433 0.0215 0.5564; 0.7768 0.1238 0.5505; 0.3025 0.5724 0.5418; 0.1232 0.9412 0.4654; 0.6479 0.3880 0.4574; 0.0799 0.4921 0.4521; 0.6047 0.9387 0.4440; 0.4263 0.3085 0.3677; 0.9514 0.7577 0.3592; 0.3888 0.8546 0.3529; 0.9069 0.3110 0.3456; 0.2490 0.1263 0.2643; 0.7391 0.6761 0.2638; 0.6881 0.2353 0.2553; 0.2021 0.6787 0.2469"}}, "notes_on_the_results": {"doubts": ["With the dopants in the second layer, the O vacancy has ended at or partly at the top face, so the values there include its own segregation."]}, "run_times": ["a crystal's r²SCAN+rVV10 relaxation in VASP, with steps from PET-MAD (12 atoms): 473 s on 16 vCPUs (AMD EPYC).", "a search of the faces with the learned potential PET-MAD, 2 runs (72 atoms): 205 to 261 s each on 16 vCPUs (AMD EPYC).", "a film's r²SCAN+rVV10 relaxation in VASP, with steps from PET-MAD, 11 runs (71 to 72 atoms): 532 to 2,149 s each on 16 vCPUs (AMD EPYC, Intel Xeon).", "a search of the dopants' sites with the learned potential PET-MAD, 12 runs (71 atoms): 205 to 522 s each on 32 vCPUs (AMD EPYC, Intel Xeon).", "a search of the dopants' sites with the learned potential PET-MAD, 6 runs (71 atoms): 43 to 114 s each on 8 vCPUs (AMD EPYC, Intel Xeon).", "a film's single points in VASP, in r²SCAN+rVV10, r²SCAN, PBEsol and the LDA, with Bader's charges by critic2, 4 runs (71 to 72 atoms): 1,076 to 1,500 s each on 16 vCPUs (AMD EPYC, Intel Xeon).", "a film's one-shot HSE06 single point in VASP, after one in r²SCAN+rVV10, 4 runs (71 to 72 atoms): 988 to 1,292 s each on 32 vCPUs (AMD EPYC, Intel Xeon).", "a crystal's single points in VASP, in r²SCAN+rVV10, r²SCAN, PBEsol and the LDA, with Bader's charges by critic2 (12 atoms): 213 s on 8 vCPUs (AMD EPYC).", "a crystal's one-shot HSE06 single point in VASP, after one in r²SCAN+rVV10, 2 runs (12 atoms): 135 to 283 s each on 8 vCPUs (AMD EPYC).", "a crystal's r²SCAN+rVV10 relaxation in VASP, with steps from PET-MAD (40 atoms): 1,020 s on 32 vCPUs (Intel Xeon).", "a crystal's single points in VASP, in r²SCAN+rVV10, r²SCAN, PBEsol and the LDA, with Bader's charges by critic2 (40 atoms): 700 s on 32 vCPUs (AMD EPYC).", "a crystal's one-shot HSE06 single point in VASP, after one in r²SCAN+rVV10 (40 atoms): 790 s on 16 vCPUs (AMD EPYC).", "a crystal's single points in VASP, in r²SCAN+rVV10, r²SCAN, PBEsol and the LDA, with Bader's charges by critic2 (12 atoms): 176 s on 16 vCPUs (AMD EPYC)."]}